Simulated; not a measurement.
{"formula": "HfAu", "space_group": "P4/nmm", "property": "formation and cohesive energy", "units": {"formation energy": "eV per atom", "cohesive energy": "eV per atom"}, "notes": ["These energies are for 0 K, without zero-point motion, and without spin–orbit coupling unless their method names it.", "The starting structure is a calculated one from the Materials Project, with 4 atoms in the primitive cell.", "A method without structure_from relaxed the crystal itself. Its time sums all of its runs on this crystal, with any search of magnetic orders. A method with structure_from starts from that ground state, whose runs its time leaves out, and so does one with relaxed_again_from, which then relaxes the crystal by its own method. Runs on elements and free atoms, which many crystals share, are mostly left out too. Machines differ, so like runs' times can differ severalfold. K-points are counted before symmetry."], "notes_on_several_methods": [{"methods": ["r²SCAN in our DFT code", "r²SCAN in VASP 6.6.1", "r²SCAN+rVV10", "r²SCAN+rVV10, corrected for spin–orbit coupling", "r²SCAN, corrected for spin–orbit coupling"], "note": "In tests, the formation energies of hafnium's oxides and nitrides differed by up to 0.07 eV per atom between programs that used the same functional."}], "calculated": {"learned potentials": [{"method": "MACE-MPA-0 (a learned potential that was trained on PBE), at its own relaxed structure and not DFT's", "program": "UPET 0.3.1; MACE 0.3.16; ASE 3.30", "values": {"formation energy": -0.547}, "vCPU_hours": 0.22, "longest_run": "The learned potentials MACE-MPA-0, PET-MAD, PET-OMat and PET-OMATPES, relaxation in each (2 atoms): 31 s on 4 vCPUs (AMD EPYC)", "time_is_shared_with": ["PET-MAD", "PET-OMATPES", "PET-OMat"]}, {"method": "PET-MAD (a learned potential that was trained on r²SCAN), at its own relaxed structure and not DFT's", "program": "UPET 0.3.1; MACE 0.3.16; ASE 3.30", "values": {"formation energy": -0.558}, "vCPU_hours": 0.22, "longest_run": "The learned potentials MACE-MPA-0, PET-MAD, PET-OMat and PET-OMATPES, relaxation in each (2 atoms): 31 s on 4 vCPUs (AMD EPYC)", "time_is_shared_with": ["PET-OMATPES", "PET-OMat", "MACE-MPA-0"]}, {"method": "PET-OMat (a learned potential that was trained on PBE), at its own relaxed structure and not DFT's", "program": "UPET 0.3.1; MACE 0.3.16; ASE 3.30", "values": {"formation energy": -0.58}, "vCPU_hours": 0.22, "longest_run": "The learned potentials MACE-MPA-0, PET-MAD, PET-OMat and PET-OMATPES, relaxation in each (2 atoms): 31 s on 4 vCPUs (AMD EPYC)", "time_is_shared_with": ["PET-MAD", "PET-OMATPES", "MACE-MPA-0"]}, {"method": "PET-OMATPES (a learned potential that was trained on r²SCAN), at its own relaxed structure and not DFT's", "program": "UPET 0.3.1; MACE 0.3.16; ASE 3.30", "values": {"formation energy": -0.597}, "vCPU_hours": 0.22, "longest_run": "The learned potentials MACE-MPA-0, PET-MAD, PET-OMat and PET-OMATPES, relaxation in each (2 atoms): 31 s on 4 vCPUs (AMD EPYC)", "time_is_shared_with": ["PET-MAD", "PET-OMat", "MACE-MPA-0"]}], "the local density approximation": [{"method": "LDA", "program": "our DFT code", "notes": ["Its PAW files were made for PBE, and in tests two programs' LDA formation energies typically differed by 0.01 eV per atom, and by 0.02 in oxides."], "values": {"formation energy": -0.59}, "vCPU_hours": 0.076, "longest_run": "Our DFT code, LDA relaxation (4 atoms, 2,744 k-points, 4 steps): 26 s on 4 vCPUs (AMD EPYC)"}], "GGAs": [{"method": "AM05", "program": "VASP 6.6.1", "values": {"formation energy": -0.566}}, {"method": "BLYP", "program": "our DFT code", "values": {"formation energy": -0.55}, "vCPU_hours": 0.07, "longest_run": "Our DFT code, BLYP relaxation (4 atoms, 2,366 k-points, 5 steps): 17 s on 4 vCPUs (Intel Xeon)"}, {"method": "PBE", "program": "VASP 6.6.1", "values": {"formation energy": -0.55}}, {"method": "PBE", "program": "our DFT code", "values": {"formation energy": -0.546}, "vCPU_hours": 0.086, "longest_run": "Our DFT code, PBE relaxation (4 atoms, 2,700 k-points, 5 steps): 22 s on 4 vCPUs (Intel Xeon)"}, {"method": "PBEsol", "program": "our DFT code", "values": {"formation energy": -0.572}, "vCPU_hours": 0.089, "longest_run": "Our DFT code, PBEsol relaxation (4 atoms, 2,744 k-points, 5 steps): 28 s on 4 vCPUs (AMD EPYC)"}, {"method": "PBEsol", "program": "VASP 6.6.1", "values": {"formation energy": -0.576}}, {"method": "revPBE", "program": "our DFT code", "values": {"formation energy": -0.533}, "vCPU_hours": 0.094, "longest_run": "Our DFT code, revPBE relaxation (4 atoms, 2,700 k-points, 5 steps): 21 s on 4 vCPUs (Intel Xeon)"}, {"method": "RPBE", "program": "our DFT code", "values": {"formation energy": -0.528}, "vCPU_hours": 0.1, "longest_run": "Our DFT code, RPBE relaxation (4 atoms, 2,700 k-points, 5 steps): 36 s on 4 vCPUs (AMD EPYC)"}], "GGAs with dispersion forces": [{"method": "BEEF-vdW", "program": "VASP 6.6.1", "values": {"formation energy": -0.49}}, {"method": "optB86b-vdW", "program": "VASP 6.6.1", "values": {"formation energy": -0.573}}, {"method": "optB88-vdW", "program": "VASP 6.6.1", "values": {"formation energy": -0.572}}, {"method": "PBE+D3", "program": "our DFT code", "values": {"formation energy": -0.555}, "vCPU_hours": 0.096, "longest_run": "Our DFT code, PBE+D3 relaxation (4 atoms, 2,744 k-points, 5 steps): 22 s on 4 vCPUs (Intel Xeon)"}, {"method": "rev-vdW-DF2", "program": "VASP 6.6.1", "values": {"formation energy": -0.572}}, {"method": "revPBE+D3", "program": "our DFT code", "values": {"formation energy": -0.547}, "vCPU_hours": 0.087, "longest_run": "Our DFT code, revPBE+D3 relaxation (4 atoms, 2,744 k-points, 5 steps): 22 s on 4 vCPUs (Intel Xeon)"}, {"method": "rVV10", "program": "VASP 6.6.1", "values": {"formation energy": -0.53}}, {"method": "vdW-DF-cx", "program": "VASP 6.6.1", "values": {"formation energy": -0.579}}, {"method": "vdW-DF2", "program": "VASP 6.6.1", "values": {"formation energy": -0.507}}, {"method": "vdW-DF3-opt2", "program": "VASP 6.6.1", "values": {"formation energy": -0.574}}, {"method": "BEEF-vdW, with its ensemble's spread", "program": "VASP 6.6.1", "relaxed_again_from": "r²SCAN", "uncertainty_of_the_calculation": {"formation energy": 0.12}, "values": {"formation energy": -0.49}}], "meta-GGAs": [{"method": "LAK", "program": "VASP 6.6.1", "values": {"formation energy": -0.515}}, {"method": "MS2", "program": "VASP 6.6.1", "values": {"formation energy": -0.572}}, {"method": "OFR2", "program": "VASP 6.6.1", "notes": ["In our tests this functional took one or more elements, which it isn't run on, to energies that seem too low by over 0.1 eV per atom. A compound could do the same."], "values": {"formation energy": -0.569}}, {"method": "revTPSS", "program": "VASP 6.6.1", "notes": ["In our tests this functional took one or more elements, which it isn't run on, to energies that seem too low by over 0.1 eV per atom. A compound could do the same."], "values": {"formation energy": -0.549}}, {"method": "r²SCAN", "program": "our DFT code", "values": {"formation energy": -0.584, "cohesive energy": 5.48}, "vCPU_hours": 0.16, "longest_run": "Our DFT code, r²SCAN relaxation (4 atoms, 2,744 k-points, 4 steps): 22 s on 16 vCPUs (Intel Xeon)"}, {"method": "r²SCAN", "program": "VASP 6.6.1", "values": {"formation energy": -0.593, "cohesive energy": 5.5}}, {"method": "r²SCAN", "program": "ABINIT 10.8.3", "values": {"formation energy": -0.598}}, {"method": "r²SCAN+D3", "program": "our DFT code", "values": {"formation energy": -0.589}, "vCPU_hours": 0.14, "longest_run": "Our DFT code, r²SCAN+D3 single point (4 atoms, 392 k-points, spin-polarised, light settings): 15 s on 4 vCPUs (AMD EPYC)"}, {"method": "r²SCAN+D4", "program": "our DFT code", "values": {"formation energy": -0.574}, "vCPU_hours": 0.12, "longest_run": "Our DFT code, r²SCAN+D4 single point with band energies (4 atoms, 576 k-points, bands at 270 k-points): 19 s on 4 vCPUs (AMD EPYC)"}, {"method": "r²SCAN+rVV10", "program": "our DFT code", "values": {"formation energy": -0.59, "cohesive energy": 5.84}, "vCPU_hours": 0.15, "longest_run": "Our DFT code, r²SCAN+rVV10 single point with band energies (4 atoms, 576 k-points, bands at 270 k-points): 15 s on 4 vCPUs (AMD EPYC)"}, {"method": "r²SCAN-L", "program": "VASP 6.6.1", "notes": ["In our tests this functional took one or more elements, which it isn't run on, to energies that seem too low by over 0.1 eV per atom. A compound could do the same."], "values": {"formation energy": -0.507}}, {"method": "SCAN", "program": "VASP 6.6.1", "values": {"formation energy": -0.705}}, {"method": "r²SCAN+rVV10, corrected for spin–orbit coupling", "program": "our DFT code", "structure_from": "r²SCAN+rVV10", "spin_orbit_shift_from": {"formation energy": "r²SCAN+rVV10+SOC in our DFT code", "cohesive energy": "r²SCAN+rVV10+SOC in our DFT code"}, "values": {"formation energy": -0.611}, "vCPU_hours": 0.053, "longest_run": "Our DFT code, r²SCAN+rVV10+SOC single point with density of states (4 atoms, 1,728 k-points): 12 s on 16 vCPUs (AMD EPYC)"}, {"method": "r²SCAN, corrected for spin–orbit coupling", "program": "our DFT code", "structure_from": "r²SCAN", "spin_orbit_shift_from": {"formation energy": "r²SCAN+SOC in our DFT code", "cohesive energy": "r²SCAN+SOC in our DFT code"}, "values": {"formation energy": -0.606}, "vCPU_hours": 0.11, "longest_run": "Our DFT code, r²SCAN+SOC single point with density of states (4 atoms, 1,728 k-points): 25 s on 16 vCPUs (Intel Xeon)"}], "hybrid functionals": [{"method": "B3LYP", "program": "our DFT code", "values": {"formation energy": -0.561}, "vCPU_hours": 1.9, "longest_run": "Our DFT code, B3LYP relaxation (4 atoms, 405 k-points, 8 steps): 6.4 min on 16 vCPUs (Intel Xeon)"}, {"method": "HSE06", "program": "our DFT code", "values": {"formation energy": -0.561}, "vCPU_hours": 1.5, "longest_run": "Our DFT code, HSE06 relaxation (4 atoms, 405 k-points, 6 steps): 4.8 min on 16 vCPUs (Intel Xeon)"}, {"method": "HSE06", "program": "VASP 6.6.1", "values": {"formation energy": -0.551}}, {"method": "HSE06+D3", "program": "our DFT code", "values": {"formation energy": -0.588}, "vCPU_hours": 1.3, "longest_run": "Our DFT code, HSE06+D3 relaxation (4 atoms, 405 k-points, 6 steps): 4.2 min on 16 vCPUs (Intel Xeon)"}, {"method": "HSEsol", "program": "our DFT code", "values": {"formation energy": -0.582}, "vCPU_hours": 1.2, "longest_run": "Our DFT code, HSEsol relaxation (4 atoms, 405 k-points, 5 steps): 3.9 min on 16 vCPUs (Intel Xeon)"}, {"method": "PBE0", "program": "our DFT code", "values": {"formation energy": -0.559}, "vCPU_hours": 2.4, "longest_run": "Our DFT code, PBE0 relaxation (4 atoms, 405 k-points, 6 steps): 8.3 min on 16 vCPUs (Intel Xeon)"}, {"method": "r²SCAN0", "program": "our DFT code", "values": {"formation energy": -0.598}, "vCPU_hours": 1.6, "longest_run": "Our DFT code, r²SCAN0 relaxation (4 atoms, 405 k-points, 6 steps): 5.4 min on 16 vCPUs (Intel Xeon)"}, {"method": "r²SCANh", "program": "our DFT code", "values": {"formation energy": -0.591}, "vCPU_hours": 0.91, "longest_run": "Our DFT code, r²SCANh relaxation (4 atoms, 405 k-points, 6 steps): 2.9 min on 16 vCPUs (AMD EPYC)"}, {"method": "HSE06, corrected for spin–orbit coupling", "program": "our DFT code", "structure_from": "HSE06", "spin_orbit_shift_from": {"formation energy": "r²SCAN+SOC in our DFT code"}, "values": {"formation energy": -0.582}, "vCPU_hours": 0.1, "longest_run": "Our DFT code, r²SCAN+SOC single point with density of states (4 atoms, 1,728 k-points): 23 s on 16 vCPUs (AMD EPYC)"}], "the RPA": [{"method": "RPA", "program": "VASP 6.6.1", "structure_from": "r²SCAN", "uncertainty_of_the_calculation": {"formation energy": 0.03, "cohesive energy": 0.15}, "notes": ["The RPA's orbitals, r²SCAN's and not PBEsol's, were chosen here partly because they matched measured energies and volumes slightly better, in tests that may have included this crystal."], "values": {"formation energy": -0.53, "cohesive energy": 5.35}}]}, "without_a_value": [{"methods": ["AFQMC on cohesion, on r²SCAN in our DFT code"], "why": "Our set-up doesn't run it: AFQMC isn't set up for Hf, for want of an atomic dataset with which its Hartree–Fock and RPA parts are known to be sound."}, {"methods": ["diffusion Monte Carlo on cohesion, on r²SCAN in our DFT code"], "why": "Our set-up doesn't run it: This tool has no energy for a free atom of Hf."}]}